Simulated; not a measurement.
{"formula": "PtAuZn", "space_group": "P2/m", "property": "electric field gradients and quadrupole couplings", "method": {"name": "r²SCAN", "program": "dft", "known_error": "These runs use's own PAW data, which differ from the ground state's."}, "notes": ["The gradients are for atoms at rest. Vzz is the tensor's principal value of largest size. A coupling is the size of eQVzz/h, for the isotope's tabulated quadrupole moment Q (Stone, IAEA, INDC(NDS)-0833, 2021). A site's number counts its element's sites in the structure's order.", "Spin–orbit coupling is left out, which can move the gradients at and beside Pt and Au. In our tests it moved some heavy elements' by next to nothing, and Bi's in Bi₂Se₃ by over half.", "We haven't compared a gradient at Pt with measurement, so the known error doesn't cover it."], "caution": "Some of these results are doubtful; see the notes after them.", "values": {"sites": {"Pt": {"Vzz_1e21_V_per_m2": 10.5, "asymmetry": 0.09}, "Au1": {"Vzz_1e21_V_per_m2": -16.6, "asymmetry": 0.77, "Vzz_axis": "at 45° to its shortest bond (to Au)", "isotope": "197Au", "quadrupole_coupling_size_MHz": 219, "highest_NQR_line_MHz": 120}, "Au2": {"Vzz_1e21_V_per_m2": 8.44, "asymmetry": 0.46, "Vzz_axis": "towards a neighbouring Zn", "isotope": "197Au", "quadrupole_coupling_size_MHz": 112, "highest_NQR_line_MHz": 57.7}, "Zn": {"Vzz_1e21_V_per_m2": -1.38, "asymmetry": 0.36, "isotope": "67Zn", "quadrupole_coupling_size_MHz": 4.06, "highest_NQR_line_MHz": 1.19}}}, "structure": {"cell": {"a": 4.66, "b": 2.915, "c": 6.814, "beta": 93.82}, "sites": [["Pt", "2m", 0.2944, 0, 0.6496], ["Au", "1a", 0, 0, 0], ["Au", "1e", 0.5, 0.5, 0], ["Zn", "2n", 0.1987, 0.5, 0.3374]], "relaxed_in": "r²SCAN", "starting_structure": "a calculated one from the Alexandria database"}, "ground_state": {"method": "r²SCAN", "program": "dft", "energy_above_hull_meV_per_atom": 83, "magnetic_order": "none"}, "notes_on_the_results": {"notes": ["By Löwdin's projections in the DFT code, Au1's d orbitals hold 9.74 electrons, and dxy + dx²−y² − (dxz + dyz)/2 − dz² is +0.02, with z along the axis of Vzz; Au2's d orbitals hold 9.76 electrons, and dxy + dx²−y² − (dxz + dyz)/2 − dz² is 0.00, with z along the axis of Vzz. These counts move charge from anions to cations, so they compare only between sites with like neighbours, and to about 0.03 electron. A positive imbalance makes Vzz more positive, but uneven p orbitals, which aren't counted, often outweigh it.", "The gradient at Pt is what is left of large parts that cancel.", "The gradient at Au1 and Au2 is less sure than the known error says. Those of linear gold(I) were 11 to 38% too small, and those of square-planar gold(III) up to 1.9 mm/s off, most of all where the measured one is near zero.", "At Pt and Zn, a coarser mesh of k-points may change the gradient by up to a quarter, or by 0.04 × 10²¹ V/m² where it is small."]}, "run_times": {"this_property": ["r²SCAN single point with electric field gradients (6 atoms, 4,212 k-points): 22 s on 16 vCPUs (Intel Xeon).", "r²SCAN single point with electric field gradients on a coarser k-mesh as a check (6 atoms, 1,936 k-points): 60 s on 4 vCPUs (Intel Xeon).", "r²SCAN single point (6 atoms, 960 k-points): 41 s on 4 vCPUs (Intel Xeon).", "Together these used 13 vCPU-minutes."]}}